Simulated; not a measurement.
{"material": "amorphous Nb₀.₇Tm₀.₃O₂.₂ on Si", "family": "amorphous insulators on silicon, germanium and other cubic channels", "design": {"channel": "Si", "host": "Nb", "guest": "Tm", "share": 0.3, "nitrogen": 0}, "what": "one periodic stack of amorphous Nb₀.₇Tm₀.₃O₂.₂ and Si(001), with two interfaces", "formula": "Nb24Tm10O91Si88", "method": "A stack is periodic, with two abrupt interfaces on Si(001), and has no native oxide, interlayer, hydrogen or fixed charge. The insulator has just enough extra anions to take the electrons of the faces' cut bonds. The insulator was melted and quenched between the faces by the learned potential PET-MAD, with every mass set to 25 u, under restraints that keep the channel whole, its back bonds free of anions, the anions apart and the film unpolarised. Then r²SCAN relaxed it for up to about eight steps at one k-point, with the channel's inner planes held, and lined up the two sides by the potentials at their atoms. The insulator's edges are medians over 6 cells of the glass alone, which PET-MAD quenched and r²SCAN relaxed. They are from PBE0 with 1/ε∞ of exact exchange, in one snapshot of PET-MAD's zero-point and 300 K vibrations. The channel's edges are HSE06's at r²SCAN's lattice, with the valence edge raised as spin–orbit coupling raises r²SCAN's. The code is our DFT code, but for the channel's lattice and spin–orbit shift and the glass's ε∞, which are VASP's.", "check_against_measurements": {"summary": "This method failed its check, against internal photoemission from one group on 12 channels and photoemission from seven groups on silicon. Between channels, a change in the insulator's conduction edge over the channel's valence edge was 0.68 eV off (root mean square), where 0.5 was allowed and predicting no change gives 0.70. A change of insulator was 0.69 eV off for electrons, against 0.64, and 0.87 for holes, against 0.92. Without silica, both were about twice as far off as predicting no change. Against internal photoemission, the conduction edges of insulators other than silica lay 0.5 eV too low on silicon, on average, and 0.5 eV too high on germanium. Barriers for holes were 0.7 eV too high on average, and Al₂O₃'s and HfO₂'s on silicon 0.9 to 2.3 eV too high. Nine of the alloy channels weren't compared, SiGe among them. The channel's gap, which the barrier for electrons subtracts, is unchecked, as are the density, the permittivity and the bonds.", "properties": {}}, "known_limit": "Where our DFT code holds a lanthanide's 4f shell in the core, it uses pslibrary's PAW files with an added f projector. That projector was set by agreement with VASP, so a repeat in VASP isn't wholly independent.", "caveats": ["The potential feels no long-range field, and it sets where the ions near the interface end up, and so the interface's dipole. Melting eight pairs again in r²SCAN moved their mean barriers by up to 0.7 eV, and the standard errors leave that out.", "A stack has a gap if r²SCAN gives it over 0.3 eV at its one k-point. The others are averaged in, and the mean is unsound if they are the majority.", "The learned potential treated Tm as Lu. DFT has Tm with its 4f shell in the core, so the edges leave out any 4f levels.", "By our own rule, a cell is partly crystallised if its cations' strongest Bragg peak is over half a perfect crystal's. Glassy ones have 0.15 to 0.4 of it, and some lie between.", "The hybrid's gaps of these glasses can miss those of real films by about 2 eV either way. Silica's is 9.9 eV against a measured 8.9 (Afanas'ev and Stesmans, 2000)."], "this_stack": {"electron_barrier_ev": null, "hole_barrier_ev": null, "r2scan_gap_at_one_k_point_ev": 0.029}, "mean_of_all_stacks": {"electron_barrier_ev": null, "hole_barrier_ev": null, "percent_with_a_gap": 40.0}, "partly_crystallised": false, "strongest_bragg_peak_of_the_cations": 0.306, "mean_atom_of_the_channel_faces": {"bonds_to_insulator_anions": 2.0, "bonds_to_insulator_cations": 0.0, "bonds_along_the_face": 0.0, "share_with_under_four_bonds": 0.0}, "largest_force_left_ev_angstrom": 0.095, "quench_ps": 13.8, "structure_from_learned_potential": {"lattice_angstrom": [[10.88, 0.0, 0.0], [0.0, 10.88, 0.0], [0.0, 0.0, 33.597]], "sites_fractional": [["Si", 0.0036, 0.0392, 0.4062], ["Si", 0.2143, 0.2395, 0.4077], ["Si", 0.9594, 0.4921, 0.4103], ["Si", 0.2554, 0.7889, 0.4102], ["Si", 0.4766, 0.9783, 0.4042], ["Si", 0.7701, 0.272, 0.4036], ["Si", 0.5082, 0.5322, 0.4107], ["Si", 0.7087, 0.7445, 0.4067], ["Si", 0.1115, 0.3858, 0.3677], ["Si", 0.3665, 0.1315, 0.3683], ["Si", 0.1148, 0.8873, 0.3673], ["Si", 0.3634, 0.6348, 0.3689], ["Si", 0.616, 0.383, 0.3689], ["Si", 0.8736, 0.137, 0.3605], ["Si", 0.6116, 0.875, 0.3609], ["Si", 0.8608, 0.6337, 0.3677], ["Si", 0.0039, 0.2571, 0.3226], ["Si", 0.2481, 0.0024, 0.3253], ["Si", 0.9968, 0.7515, 0.3267], ["Si", 0.2474, 0.502, 0.3268], ["Si", 0.4977, 0.2518, 0.3267], ["Si", 0.7483, 0.0001, 0.3239], ["Si", 0.4914, 0.7443, 0.3232], ["Si", 0.7458, 0.501, 0.3256], ["Si", 0.125, 0.125, 0.2833], ["Si", 0.375, 0.375, 0.2833], ["Si", 0.125, 0.625, 0.2833], ["Si", 0.375, 0.875, 0.2833], ["Si", 0.625, 0.125, 0.2833], ["Si", 0.875, 0.375, 0.2833], ["Si", 0.625, 0.625, 0.2833], ["Si", 0.875, 0.875, 0.2833], ["Si", 0.0, 0.0, 0.2429], ["Si", 0.25, 0.25, 0.2429], ["Si", 0.0, 0.5, 0.2429], ["Si", 0.25, 0.75, 0.2429], ["Si", 0.5, 0.0, 0.2429], ["Si", 0.75, 0.25, 0.2429], ["Si", 0.5, 0.5, 0.2429], ["Si", 0.75, 0.75, 0.2429], ["Si", 0.125, 0.375, 0.2024], ["Si", 0.375, 0.125, 0.2024], ["Si", 0.125, 0.875, 0.2024], ["Si", 0.375, 0.625, 0.2024], ["Si", 0.625, 0.375, 0.2024], ["Si", 0.875, 0.125, 0.2024], ["Si", 0.625, 0.875, 0.2024], ["Si", 0.875, 0.625, 0.2024], ["Si", 0.0, 0.25, 0.1619], ["Si", 0.25, 0.0, 0.1619], ["Si", 0.0, 0.75, 0.1619], ["Si", 0.25, 0.5, 0.1619], ["Si", 0.5, 0.25, 0.1619], ["Si", 0.75, 0.0, 0.1619], ["Si", 0.5, 0.75, 0.1619], ["Si", 0.75, 0.5, 0.1619], ["Si", 0.125, 0.125, 0.1214], ["Si", 0.375, 0.375, 0.1214], ["Si", 0.125, 0.625, 0.1214], ["Si", 0.375, 0.875, 0.1214], ["Si", 0.625, 0.125, 0.1214], ["Si", 0.875, 0.375, 0.1214], ["Si", 0.625, 0.625, 0.1214], ["Si", 0.875, 0.875, 0.1214], ["Si", 0.0011, 0.9983, 0.0805], ["Si", 0.2556, 0.2459, 0.0822], ["Si", 0.0054, 0.4953, 0.0798], ["Si", 0.2527, 0.7463, 0.0798], ["Si", 0.5068, 0.9953, 0.0808], ["Si", 0.7561, 0.2444, 0.0796], ["Si", 0.5, 0.5011, 0.0816], ["Si", 0.7576, 0.7431, 0.0821], ["Si", 0.137, 0.3702, 0.041], ["Si", 0.3824, 0.1225, 0.0417], ["Si", 0.126, 0.8705, 0.0401], ["Si", 0.3804, 0.6244, 0.0388], ["Si", 0.63, 0.3773, 0.0432], ["Si", 0.8845, 0.1228, 0.037], ["Si", 0.6373, 0.8686, 0.0426], ["Si", 0.8775, 0.6172, 0.0395], ["Si", 0.0392, 0.2281, 0.9988], ["Si", 0.241, 0.013, 0.0029], ["Si", 0.9816, 0.7617, 0.9999], ["Si", 0.2755, 0.4778, 0.999], ["Si", 0.4868, 0.2745, 0.0045], ["Si", 0.7731, 0.9745, 0.9993], ["Si", 0.532, 0.7295, 0.0008], ["Si", 0.7312, 0.5121, 0.9991], ["O", 0.2286, 0.9159, 0.8724], ["Tm", 0.7487, 0.1034, 0.7522], ["O", 0.6465, 0.8174, 0.6621], ["O", 0.9695, 0.7761, 0.5421], ["Nb", 0.406, 0.5393, 0.8547], ["O", 0.4555, 0.9211, 0.5954], ["O", 0.9039, 0.8926, 0.855], ["O", 0.8789, 0.5289, 0.6796], ["O", 0.6939, 0.2772, 0.6469], ["O", 0.6437, 0.5557, 0.647], ["O", 0.6097, 0.2113, 0.7917], ["O", 0.5928, 0.9798, 0.7374], ["O", 0.6496, 0.4313, 0.7131], ["Nb", 0.4446, 0.9222, 0.7511], ["Nb", 0.8125, 0.4312, 0.7274], ["O", 0.0279, 0.821, 0.7849], ["Nb", 0.737, 0.0122, 0.4579], ["O", 0.8444, 0.2705, 0.7265], ["Tm", 0.2074, 0.0582, 0.916], ["O", 0.2703, 0.4389, 0.8623], ["O", 0.768, 0.8086, 0.9076], ["Tm", 0.1478, 0.5883, 0.9051], ["O", 0.4428, 0.4845, 0.4514], ["O", 0.4793, 0.9179, 0.8069], ["O", 0.8605, 0.7272, 0.6264], ["O", 0.6394, 0.0447, 0.6242], ["O", 0.018, 0.9788, 0.9222], ["Nb", 0.8674, 0.0796, 0.8497], ["O", 0.9146, 0.0059, 0.4439], ["O", 0.4151, 0.5176, 0.683], ["Nb", 0.8743, 0.7582, 0.7616], ["Nb", 0.041, 0.5916, 0.6988], ["Nb", 0.6736, 0.3521, 0.8217], ["O", 0.5643, 0.2539, 0.8731], ["O", 0.4665, 0.3762, 0.6158], ["O", 0.3703, 0.8829, 0.4198], ["O", 0.9976, 0.4904, 0.8845], ["O", 0.4092, 0.7699, 0.6563], ["O", 0.9924, 0.5587, 0.4515], ["Nb", 0.5069, 0.9188, 0.6463], ["Tm", 0.8868, 0.365, 0.9165], ["Nb", 0.3381, 0.1758, 0.7116], ["O", 0.7926, 0.3877, 0.8586], ["O", 0.2738, 0.2859, 0.7495], ["O", 0.3837, 0.3742, 0.9862], ["Nb", 0.7972, 0.1215, 0.6416], ["O", 0.4439, 0.9827, 0.8832], ["Nb", 0.5664, 0.39, 0.6601], ["O", 0.6964, 0.013, 0.853], ["O", 0.3416, 0.0583, 0.7558], ["O", 0.4713, 0.4745, 0.9054], ["O", 0.0063, 0.2892, 0.9576], ["O", 0.1279, 0.6079, 0.8166], ["O", 0.8763, 0.1785, 0.8915], ["O", 0.3281, 0.2051, 0.8282], ["O", 0.9653, 0.5345, 0.7503], ["Tm", 0.0759, 0.6726, 0.4913], ["O", 0.38, 0.7625, 0.7357], ["O", 0.7012, 0.0159, 0.9604], ["O", 0.4156, 0.6817, 0.8158], ["Nb", 0.1114, 0.2824, 0.6457], ["O", 0.0543, 0.7535, 0.8795], ["O", 0.8331, 0.6734, 0.8088], ["O", 0.8383, 0.1726, 0.8054], ["O", 0.5637, 0.0116, 0.4421], ["O", 0.7423, 0.8342, 0.4442], ["O", 0.7348, 0.1827, 0.4407], ["Nb", 0.0862, 0.8798, 0.8353], ["O", 0.8654, 0.3774, 0.42], ["Tm", 0.7207, 0.816, 0.841], ["Nb", 0.7451, 0.6755, 0.6669], ["O", 0.1133, 0.1337, 0.421], ["O", 0.2142, 0.5396, 0.5017], ["O", 0.8787, 0.8673, 0.9835], ["O", 0.0527, 0.0468, 0.8355], ["O", 0.7501, 0.6822, 0.7246], ["O", 0.0185, 0.7154, 0.9541], ["Tm", 0.5922, 0.9093, 0.9215], ["Tm", 0.9498, 0.4927, 0.8219], ["O", 0.8768, 0.0005, 0.6047], ["O", 0.8064, 0.0584, 0.6899], ["O", 0.1424, 0.1205, 0.9868], ["O", 0.5486, 0.7771, 0.8705], ["O", 0.2002, 0.6081, 0.7339], ["O", 0.7168, 0.0295, 0.5104], ["Nb", 0.939, 0.8342, 0.9157], ["O", 0.1871, 0.7583, 0.4513], ["O", 0.5479, 0.2363, 0.9611], ["O", 0.4422, 0.426, 0.5333], ["O", 0.7911, 0.8992, 0.7762], ["O", 0.3214, 0.6784, 0.8822], ["O", 0.4989, 0.8, 0.9609], ["O", 0.7781, 0.4499, 0.9593], ["O", 0.1987, 0.1689, 0.6781], ["Nb", 0.8656, 0.8366, 0.5817], ["O", 0.9746, 0.7456, 0.7094], ["O", 0.6144, 0.6353, 0.4219], ["O", 0.2503, 0.8273, 0.8077], ["O", 0.2925, 0.9643, 0.9611], ["O", 0.7104, 0.8438, 0.5647], ["O", 0.0818, 0.3428, 0.811], ["Nb", 0.2543, 0.6557, 0.786], ["O", 0.4134, 0.0091, 0.6847], ["Tm", 0.5939, 0.0128, 0.562], ["Nb", 0.3794, 0.3044, 0.568], ["Nb", 0.3853, 0.8317, 0.8547], ["O", 0.2646, 0.3116, 0.4467], ["O", 0.4675, 0.264, 0.6915], ["Nb", 0.4659, 0.3042, 0.916], ["O", 0.3217, 0.2226, 0.9135], ["O", 0.2141, 0.5289, 0.9595], ["O", 0.5556, 0.4704, 0.8302], ["O", 0.2228, 0.3043, 0.6049], ["O", 0.9523, 0.2224, 0.6348], ["O", 0.1708, 0.6476, 0.6622], ["O", 0.0962, 0.4173, 0.6768], ["Nb", 0.3282, 0.6553, 0.6875], ["Nb", 0.3208, 0.4185, 0.4895], ["O", 0.7757, 0.4355, 0.7847], ["Tm", 0.5019, 0.1044, 0.8351], ["Nb", 0.2467, 0.3345, 0.8057], ["O", 0.3347, 0.4907, 0.7947], ["O", 0.2625, 0.2904, 0.5258], ["O", 0.4746, 0.1697, 0.5617], ["O", 0.6295, 0.6189, 0.9906]]}, "structure_after_r2scan": {"lattice_angstrom": [[10.88, 0.0, 0.0], [0.0, 10.88, 0.0], [0.0, 0.0, 33.597]], "sites_fractional": [["Si", 0.0068, 0.0376, 0.4048], ["Si", 0.2176, 0.2366, 0.4059], ["Si", 0.9631, 0.488, 0.408], ["Si", 0.2599, 0.7866, 0.4083], ["Si", 0.4802, 0.9757, 0.4031], ["Si", 0.7729, 0.2689, 0.4029], ["Si", 0.5118, 0.5305, 0.4091], ["Si", 0.7115, 0.742, 0.405], ["Si", 0.1149, 0.3837, 0.3667], ["Si", 0.3699, 0.1298, 0.3676], ["Si", 0.1168, 0.8853, 0.3667], ["Si", 0.3654, 0.6323, 0.3682], ["Si", 0.6178, 0.38, 0.3686], ["Si", 0.875, 0.135, 0.3597], ["Si", 0.6138, 0.8732, 0.3598], ["Si", 0.8638, 0.6322, 0.3669], ["Si", 0.0044, 0.2566, 0.3223], ["Si", 0.249, 0.0021, 0.3252], ["Si", 0.9979, 0.7512, 0.326], ["Si", 0.2485, 0.5013, 0.326], ["Si", 0.4987, 0.2512, 0.3262], ["Si", 0.749, 0.9996, 0.3234], ["Si", 0.4916, 0.7434, 0.3228], ["Si", 0.7463, 0.5001, 0.3255], ["Si", 0.125, 0.125, 0.2833], ["Si", 0.375, 0.375, 0.2833], ["Si", 0.125, 0.625, 0.2833], ["Si", 0.375, 0.875, 0.2833], ["Si", 0.625, 0.125, 0.2833], ["Si", 0.875, 0.375, 0.2833], ["Si", 0.625, 0.625, 0.2833], ["Si", 0.875, 0.875, 0.2833], ["Si", 0.0, 0.0, 0.2429], ["Si", 0.25, 0.25, 0.2429], ["Si", 0.0, 0.5, 0.2429], ["Si", 0.25, 0.75, 0.2429], ["Si", 0.5, 0.0, 0.2429], ["Si", 0.75, 0.25, 0.2429], ["Si", 0.5, 0.5, 0.2429], ["Si", 0.75, 0.75, 0.2429], ["Si", 0.125, 0.375, 0.2024], ["Si", 0.375, 0.125, 0.2024], ["Si", 0.125, 0.875, 0.2024], ["Si", 0.375, 0.625, 0.2024], ["Si", 0.625, 0.375, 0.2024], ["Si", 0.875, 0.125, 0.2024], ["Si", 0.625, 0.875, 0.2024], ["Si", 0.875, 0.625, 0.2024], ["Si", 0.0, 0.25, 0.1619], ["Si", 0.25, 0.0, 0.1619], ["Si", 0.0, 0.75, 0.1619], ["Si", 0.25, 0.5, 0.1619], ["Si", 0.5, 0.25, 0.1619], ["Si", 0.75, 0.0, 0.1619], ["Si", 0.5, 0.75, 0.1619], ["Si", 0.75, 0.5, 0.1619], ["Si", 0.125, 0.125, 0.1214], ["Si", 0.375, 0.375, 0.1214], ["Si", 0.125, 0.625, 0.1214], ["Si", 0.375, 0.875, 0.1214], ["Si", 0.625, 0.125, 0.1214], ["Si", 0.875, 0.375, 0.1214], ["Si", 0.625, 0.625, 0.1214], ["Si", 0.875, 0.875, 0.1214], ["Si", 0.0016, 0.9973, 0.0797], ["Si", 0.2555, 0.2453, 0.0816], ["Si", 0.0059, 0.4944, 0.0796], ["Si", 0.2532, 0.7454, 0.0795], ["Si", 0.5072, 0.9949, 0.0804], ["Si", 0.7564, 0.2436, 0.0793], ["Si", 0.5009, 0.4995, 0.0814], ["Si", 0.7574, 0.7435, 0.0817], ["Si", 0.1353, 0.3679, 0.0397], ["Si", 0.3821, 0.1205, 0.0404], ["Si", 0.1272, 0.8691, 0.0386], ["Si", 0.3802, 0.6219, 0.0383], ["Si", 0.6303, 0.3755, 0.042], ["Si", 0.8833, 0.121, 0.0356], ["Si", 0.6356, 0.8671, 0.0415], ["Si", 0.8772, 0.6155, 0.0389], ["Si", 0.0382, 0.2255, 0.9972], ["Si", 0.2415, 0.0116, 0.0009], ["Si", 0.9814, 0.7593, 0.9992], ["Si", 0.2769, 0.4738, 0.9989], ["Si", 0.4867, 0.2726, 0.0033], ["Si", 0.7726, 0.9708, 0.9983], ["Si", 0.5312, 0.7265, 0.0004], ["Si", 0.7304, 0.5122, 0.9984], ["O", 0.2315, 0.91, 0.8725], ["Tm", 0.7555, 0.0939, 0.7499], ["O", 0.6353, 0.7981, 0.6567], ["O", 0.9655, 0.7729, 0.5392], ["Nb", 0.4028, 0.5352, 0.8536], ["O", 0.4623, 0.912, 0.5948], ["O", 0.9038, 0.8868, 0.8524], ["O", 0.8835, 0.5215, 0.6774], ["O", 0.7017, 0.2678, 0.646], ["O", 0.6563, 0.5401, 0.6413], ["O", 0.6198, 0.2064, 0.7887], ["O", 0.6079, 0.9503, 0.7325], ["O", 0.6568, 0.4314, 0.7104], ["Nb", 0.4559, 0.9145, 0.7471], ["Nb", 0.8179, 0.4208, 0.7254], ["O", 0.035, 0.8244, 0.7829], ["Nb", 0.7416, 0.0082, 0.4569], ["O", 0.848, 0.26, 0.7229], ["Tm", 0.1973, 0.0611, 0.9149], ["O", 0.265, 0.4365, 0.8611], ["O", 0.7638, 0.8084, 0.9046], ["Tm", 0.1455, 0.5895, 0.9064], ["O", 0.4471, 0.483, 0.4503], ["O", 0.491, 0.902, 0.804], ["O", 0.8633, 0.7295, 0.6246], ["O", 0.6286, 0.0395, 0.6288], ["O", 0.009, 0.9775, 0.9193], ["Nb", 0.8708, 0.074, 0.8469], ["O", 0.9191, 0.0027, 0.4426], ["O", 0.4292, 0.5145, 0.6785], ["Nb", 0.8851, 0.7596, 0.7593], ["Nb", 0.0471, 0.5756, 0.6972], ["Nb", 0.6705, 0.3495, 0.8201], ["O", 0.5607, 0.2475, 0.8686], ["O", 0.4749, 0.3595, 0.6132], ["O", 0.3738, 0.8809, 0.4187], ["O", 0.9979, 0.4892, 0.8829], ["O", 0.3948, 0.7693, 0.6557], ["O", 0.9993, 0.5541, 0.4491], ["Nb", 0.5054, 0.9136, 0.646], ["Tm", 0.8846, 0.3633, 0.9151], ["Nb", 0.3474, 0.1722, 0.7144], ["O", 0.7893, 0.3895, 0.8564], ["O", 0.2735, 0.2823, 0.7501], ["O", 0.3846, 0.3714, 0.9841], ["Nb", 0.7957, 0.1197, 0.6407], ["O", 0.4491, 0.9796, 0.878], ["Nb", 0.5663, 0.3894, 0.6576], ["O", 0.6992, 0.011, 0.8466], ["O", 0.388, 0.072, 0.7617], ["O", 0.4723, 0.4668, 0.9022], ["O", 0.0069, 0.2824, 0.9547], ["O", 0.1253, 0.6091, 0.812], ["O", 0.8715, 0.179, 0.8873], ["O", 0.3215, 0.2025, 0.8277], ["O", 0.9734, 0.5143, 0.7476], ["Tm", 0.0805, 0.6674, 0.4893], ["O", 0.3751, 0.7557, 0.7353], ["O", 0.7031, 0.0103, 0.9584], ["O", 0.4178, 0.6752, 0.8143], ["Nb", 0.1202, 0.2591, 0.645], ["O", 0.0531, 0.7514, 0.8787], ["O", 0.8375, 0.6719, 0.8048], ["O", 0.8556, 0.1596, 0.8007], ["O", 0.5688, 0.0088, 0.4406], ["O", 0.7476, 0.8311, 0.4423], ["O", 0.7394, 0.1799, 0.4403], ["Nb", 0.0902, 0.8743, 0.8357], ["O", 0.8685, 0.3747, 0.4184], ["Tm", 0.7179, 0.8152, 0.838], ["Nb", 0.7486, 0.6673, 0.663], ["O", 0.116, 0.1324, 0.4195], ["O", 0.22, 0.5318, 0.5004], ["O", 0.8782, 0.8633, 0.9813], ["O", 0.0598, 0.0414, 0.837], ["O", 0.7631, 0.69, 0.7194], ["O", 0.0187, 0.7128, 0.9527], ["Tm", 0.5877, 0.9047, 0.9213], ["Tm", 0.9492, 0.4898, 0.8205], ["O", 0.8385, 0.0019, 0.5946], ["O", 0.812, 0.0463, 0.6874], ["O", 0.1408, 0.1173, 0.9842], ["O", 0.5484, 0.7691, 0.8699], ["O", 0.2081, 0.5913, 0.7317], ["O", 0.7254, 0.0192, 0.5101], ["Nb", 0.9332, 0.8314, 0.9151], ["O", 0.1926, 0.7524, 0.4495], ["O", 0.5482, 0.2318, 0.9594], ["O", 0.4465, 0.4124, 0.5323], ["O", 0.801, 0.9, 0.7728], ["O", 0.3205, 0.6743, 0.8808], ["O", 0.4938, 0.7959, 0.9602], ["O", 0.7788, 0.4511, 0.9582], ["O", 0.2066, 0.1554, 0.6806], ["Nb", 0.858, 0.8307, 0.5773], ["O", 0.9942, 0.7327, 0.7095], ["O", 0.6171, 0.6335, 0.4205], ["O", 0.2541, 0.8236, 0.807], ["O", 0.291, 0.9664, 0.9579], ["O", 0.7035, 0.8177, 0.5608], ["O", 0.076, 0.3359, 0.8108], ["Nb", 0.2587, 0.6521, 0.7833], ["O", 0.409, 0.996, 0.6902], ["Tm", 0.6131, 0.0037, 0.5638], ["Nb", 0.3823, 0.2855, 0.5649], ["Nb", 0.3886, 0.8274, 0.8529], ["O", 0.2695, 0.3079, 0.445], ["O", 0.4705, 0.2604, 0.6919], ["Nb", 0.4682, 0.2962, 0.914], ["O", 0.323, 0.2189, 0.9116], ["O", 0.215, 0.525, 0.9592], ["O", 0.5525, 0.4668, 0.8266], ["O", 0.2328, 0.2783, 0.6042], ["O", 0.9643, 0.1941, 0.6331], ["O", 0.1756, 0.628, 0.6599], ["O", 0.0978, 0.399, 0.6732], ["Nb", 0.33, 0.6461, 0.6858], ["Nb", 0.328, 0.4125, 0.4876], ["O", 0.7778, 0.4273, 0.7824], ["Tm", 0.4967, 0.0988, 0.8277], ["Nb", 0.2408, 0.332, 0.806], ["O", 0.3331, 0.4872, 0.794], ["O", 0.2677, 0.2774, 0.5233], ["O", 0.4809, 0.153, 0.5581], ["O", 0.6295, 0.6185, 0.988]]}, "definitions": "The barrier for holes is the channel's valence edge less the insulator's, and that for electrons is the insulator's conduction edge less the channel's. By our own rule, the glass's valence edge passes over one filled level for every 20 anions, which in oxides usually puts it 0.2 to 0.7 eV under the highest, and with nitrogen can put it further. Its conduction edge passes over up to as many empty levels that are spread over fewer than ten atoms.", "notes_on_the_results": {"why_null": "Most of this design's stacks have no gap, so charge can cross their interfaces and pin the line-up. The mean barriers are left null, as are those of each stack with no gap."}, "run_times": ["r²SCAN and HSE06 on the channel's crystal in our DFT code (8 atoms): 26 s on 16 vCPUs (Intel Xeon).", "melt, quench and vibrations of the glass with PET-MAD, 6 runs (96 atoms): 932 to 2,801 s each on 4 vCPUs (AMD EPYC, Intel Xeon).", "r²SCAN relaxation of the glass in our DFT code, 6 runs (96 atoms): 214 to 690 s each on 16 vCPUs (AMD EPYC, Intel Xeon).", "levels of the glass in our DFT code, once with HSE06 and twice with dielectric-dependent PBE0, 6 runs (96 atoms): 228 to 681 s each on 16 vCPUs (AMD EPYC).", "melt and quench of the insulator on the channel with PET-MAD, 10 runs (213 atoms): 555 to 1,135 s each on 16 vCPUs (AMD EPYC, Intel Xeon).", "r²SCAN relaxation of the stack in our DFT code, 10 runs (213 atoms): 129 to 324 s each on 16 vCPUs (AMD EPYC, Intel Xeon)."]}